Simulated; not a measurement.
{"material": "amorphous SiO₂/largely crystalline HfO₂ with an oxide layer of 75% Ge and 25% Zr", "family": "dipole layers between amorphous silica and largely crystalline hafnia", "design": {"dopant": "Zr", "codopant": "Ge", "share": 75}, "added_cations_1e14_per_cm2": {"Ge": 5.44, "Zr": 1.81}, "method": "Learned potentials made this structure. NEP89 quenched the two films, and PET-MAD relaxed them, and then, with every mass set to 25 u, melted the middle of the stack at 5000 K, held it at 3200 K for 4.5 ps, cooled it to 1400 K in 9 ps and then to 100 K, and relaxed it. r²SCAN at 500 eV (PAW, Γ point, dipole correction) then relaxed it for up to 12 steps, towards 0.12 eV/Å. Atoms tagged 0 stayed where the potentials put them, and those tagged 2 moved as one body. The undoped stacks' and crystalline oxides' values were calculated beforehand in the DFT code, with the same PAW files. A threshold shift is the vacuum step of a blank, which is the same stack with a layer of HfO₂, less this stack's.", "check_against_measurements": "This method missed its check: for six elements, differences between mean shifts were 0.32 V off, where 0.25 was allowed and predicting no change gives 0.44. That supports a large change's direction, and not its size. The other quantities are unchecked. No measured shift was compared for Ge. No measured shift was compared for Zr.", "limits": "There is no silicon channel, gate metal or fixed charge, and the layer was put at the interface by hand. The potentials have no explicit long-range electrostatics. PET-MAD's energies favour large dipoles more than r²SCAN's do, so it probably exaggerates differences between layers. The slab's free faces can set its gap. The melt's height is fixed by an assumed volume for each oxide, which the added thickness mostly repeats.", "note": "This is one small glass. Its step scatters from glass to glass by 0.6 to 1.2 V, depending on the layer, so only the mean of many is a prediction. A state's shares are as the DFT code divides it among the atoms, and another division would give other shares.", "zero_of_the_shifts": "The blank only adds HfO₂ to HfO₂, which should shift nothing, yet its vacuum step lies 0.26 ± 0.05 V from that of the stack with no layer, for an unknown cause. So the zero of these shifts is unsure by about that much, and those from the blank were mostly more negative than the measured ones. This layer's mean shift is negative from the blank and positive from the stack with no layer, so the calculation doesn't show which way it moves a threshold.", "threshold_shift_of_all_cells_V": {"mean": -0.076, "standard_error": 0.07, "cells": 124, "mean_from_the_stack_with_no_layer": 0.179}, "r2SCAN": {"vacuum_step_hafnia_less_silica_eV": -1.714, "slab_gap_eV": 4.021, "highest_filled_state_shares": {"O": 0.97, "Si": 0.03, "Hf": 0.0, "Ge": 0.0, "Zr": 0.0}, "lowest_empty_state_shares": {"O": 0.53, "Si": 0.01, "Hf": 0.17, "Ge": 0.21, "Zr": 0.08}, "threshold_shift_V": 0.053, "largest_force_left_eV_per_angstrom": 0.065, "dopants": {"Ge": {"effective_coordination_number": 3.99, "oxygen_bond_angstrom": 1.761, "share_of_its_oxygens_on_Si": 0.17, "share_of_its_oxygens_on_Hf": 0.39}, "Zr": {"effective_coordination_number": 4.9, "oxygen_bond_angstrom": 2.052, "share_of_its_oxygens_on_Si": 0.1, "share_of_its_oxygens_on_Hf": 0.7}}, "Si_O_Si_bridges": 46, "oxygens_on_one_Si": 4, "O_O_bonds": 0}, "structure_from_the_learned_potentials": {"cell_angstrom": [10.5, 10.5, 29.0], "elements": "O O O O O O Si O O O O Si O Si O O O O O O Si Si O O O Si O O Si Si O O Si O O O Si Si O O O Si O Si O Si O O O O O Si Si Si O O Si Si O Si O Si O Si O O O Si O O O Si O Hf Hf O O Hf O Hf Hf O O Hf O O Hf O O O O O Hf Hf Hf O O O O O O Hf O Hf O O O Hf O Hf O Hf Hf Hf O O Hf O O O O O O Hf O O O O O O O O Hf O O O Hf Hf O O Hf Hf O O O O O O O Ge Zr O O O O O Ge O Ge O Ge O O O O Ge Ge Zr", "tags": "011100101001001010101011100101000010110010110100011001110010010011011101122211221122222221111111222122221222111221111121211112221121122121222111111111111111111111111111", "positions_angstrom": [[5.513, 0.102, 5.419], [9.621, 0.717, 9.721], [0.221, 6.839, 11.883], [6.327, 6.923, 10.037], [1.048, 9.253, 6.183], [4.401, 6.578, 8.308], [4.306, 3.589, 9.546], [0.268, 1.223, 5.378], [5.224, 0.448, 12.106], [9.171, 1.807, 7.364], [7.974, 6.078, 5.25], [3.946, 0.989, 11.227], [6.774, 4.021, 6.228], [9.333, 6.546, 7.992], [7.146, 9.593, 14.719], [2.059, 8.61, 8.496], [9.333, 8.88, 10.753], [5.366, 3.629, 8.31], [9.518, 6.538, 9.552], [2.837, 3.448, 8.87], [5.16, 7.624, 9.208], [8.251, 4.642, 6.029], [4.262, 4.911, 10.518], [8.181, 6.628, 11.694], [2.687, 0.89, 12.265], [6.03, 10.327, 8.433], [4.247, 4.987, 6.265], [6.471, 0.142, 9.913], [10.263, 1.562, 8.517], [2.75, 9.106, 9.891], [8.074, 7.434, 7.437], [4.642, 2.486, 6.011], [9.298, 1.867, 5.744], [9.106, 3.44, 5.307], [1.758, 9.097, 11.169], [2.879, 0.58, 5.918], [6.576, 10.318, 11.497], [2.802, 5.295, 11.18], [4.71, 0.629, 7.893], [7.489, 8.835, 5.323], [9.007, 7.867, 13.683], [4.408, 0.924, 6.303], [3.09, 6.318, 12.419], [1.581, 10.194, 12.375], [7.22, 0.104, 7.38], [4.336, 6.76, 13.425], [5.75, 8.758, 8.196], [9.016, 5.047, 7.418], [2.831, 7.26, 6.362], [0.095, 0.305, 12.166], [3.416, 0.089, 9.965], [1.318, 0.357, 6.299], [1.547, 7.996, 7.089], [1.543, 3.879, 9.771], [4.332, 5.907, 14.769], [1.745, 5.561, 9.883], [7.268, 7.373, 6.004], [4.265, 6.544, 6.686], [4.504, 8.346, 13.914], [5.257, 3.793, 6.697], [1.049, 0.831, 7.836], [6.68, 7.172, 11.592], [5.643, 7.14, 6.043], [7.098, 10.354, 5.768], [4.502, 2.354, 10.583], [4.032, 8.164, 10.238], [0.276, 7.023, 7.372], [9.409, 10.459, 11.131], [2.024, 3.808, 11.387], [0.297, 2.995, 9.23], [8.124, 0.929, 5.106], [9.472, 7.287, 10.953], [0.488, 2.541, 18.04], [0.395, 1.862, 23.463], [0.395, 7.117, 23.461], [5.648, 3.016, 23.885], [2.098, 7.129, 20.05], [5.523, 3.525, 18.207], [9.149, 8.267, 23.886], [9.146, 9.702, 22.358], [0.38, 1.005, 19.746], [9.144, 10.015, 20.216], [2.14, 8.265, 23.888], [7.395, 7.119, 23.466], [7.394, 0.613, 21.877], [3.894, 0.613, 21.875], [2.145, 4.452, 22.365], [5.646, 8.267, 23.894], [9.146, 5.825, 23.835], [5.678, 7.117, 20.078], [5.723, 4.582, 20.206], [3.898, 7.715, 18.449], [5.837, 8.519, 18.648], [2.036, 8.622, 18.635], [7.405, 1.088, 19.7], [0.067, 7.586, 18.674], [7.398, 3.339, 22.07], [3.895, 5.864, 21.88], [0.398, 5.856, 21.882], [9.189, 2.035, 19.733], [0.397, 3.33, 22.072], [3.894, 7.115, 23.466], [5.642, 0.575, 23.832], [2.144, 9.7, 22.356], [5.815, 7.97, 16.528], [0.395, 8.58, 22.063], [2.148, 5.823, 23.836], [5.647, 4.456, 22.36], [8.996, 8.007, 16.537], [3.868, 0.762, 19.815], [9.945, 10.149, 15.319], [5.645, 9.704, 22.362], [9.149, 4.454, 22.364], [7.384, 5.816, 19.676], [1.677, 9.415, 13.791], [9.163, 4.931, 20.359], [2.2, 3.529, 18.463], [3.61, 10.156, 18.068], [2.143, 3.012, 23.893], [2.239, 1.986, 19.851], [3.896, 3.338, 22.075], [9.078, 5.373, 18.049], [2.016, 4.57, 20.234], [3.923, 6.143, 19.785], [3.833, 4.732, 18.334], [9.144, 0.572, 23.83], [3.896, 8.587, 22.077], [0.394, 0.606, 21.878], [8.034, 0.412, 11.879], [5.475, 1.925, 19.637], [7.394, 5.866, 21.882], [0.4, 10.154, 18.278], [9.104, 9.087, 18.385], [9.146, 3.015, 23.89], [5.643, 5.825, 23.834], [5.521, 9.895, 20.151], [7.396, 1.869, 23.459], [0.42, 5.88, 19.778], [7.394, 8.587, 22.075], [2.144, 0.57, 23.828], [3.894, 1.865, 23.461], [9.197, 3.371, 17.602], [2.172, 9.919, 20.229], [0.626, 6.681, 14.828], [1.994, 0.692, 15.901], [5.718, 6.416, 12.621], [6.579, 8.758, 11.848], [7.696, 5.508, 15.08], [7.392, 2.729, 18.291], [5.523, 9.07, 15.174], [0.001, 6.418, 16.708], [1.258, 5.325, 17.953], [8.467, 2.814, 15.756], [9.585, 4.754, 13.332], [10.24, 4.503, 16.018], [4.825, 0.138, 15.609], [8.9, 4.236, 14.862], [7.355, 10.191, 18.207], [3.558, 0.716, 16.638], [7.757, 7.723, 19.028], [8.72, 8.906, 15.025], [3.712, 2.222, 17.579], [5.564, 3.738, 16.241], [1.552, 8.418, 16.577], [6.371, 5.473, 17.939], [10.1, 6.462, 13.464], [1.153, 9.704, 15.432], [5.93, 5.599, 15.942]]}, "structure_after_r2SCAN": {"cell_angstrom": [10.5, 10.5, 29.0], "elements": "O O O O O O Si O O O O Si O Si O O O O O O Si Si O O O Si O O Si Si O O Si O O O Si Si O O O Si O Si O Si O O O O O Si Si Si O O Si Si O Si O Si O Si O O O Si O O O Si O Hf Hf O O Hf O Hf Hf O O Hf O O Hf O O O O O Hf Hf Hf O O O O O O Hf O Hf O O O Hf O Hf O Hf Hf Hf O O Hf O O O O O O Hf O O O O O O O O Hf O O O Hf Hf O O Hf Hf O O O O O O O Ge Zr O O O O O Ge O Ge O Ge O O O O Ge Ge Zr", "tags": "011100101001001010101011100101000010110010110100011001110010010011011101122211221122222221111111222122221222111221111121211112221121122121222111111111111111111111111111", "positions_angstrom": [[5.513, 0.102, 5.419], [9.656, 0.678, 9.727], [-0.008, 6.734, 12.118], [6.283, 6.932, 10.054], [1.048, 9.253, 6.183], [4.401, 6.578, 8.308], [4.305, 3.552, 9.553], [0.268, 1.223, 5.378], [5.204, 0.421, 12.107], [9.171, 1.807, 7.364], [7.974, 6.078, 5.25], [3.896, 0.942, 11.262], [6.774, 4.021, 6.228], [9.333, 6.546, 7.992], [6.806, 9.471, 14.99], [2.059, 8.61, 8.496], [9.306, 8.832, 10.834], [5.366, 3.629, 8.31], [9.544, 6.555, 9.561], [2.837, 3.448, 8.87], [5.14, 7.638, 9.207], [8.251, 4.642, 6.029], [4.244, 4.863, 10.543], [8.093, 6.534, 11.647], [2.676, 0.75, 12.343], [6.03, 10.327, 8.433], [4.247, 4.987, 6.265], [6.461, 0.121, 9.918], [10.263, 1.562, 8.517], [2.714, 9.08, 9.914], [8.074, 7.434, 7.437], [4.642, 2.486, 6.011], [9.298, 1.867, 5.744], [9.106, 3.44, 5.307], [1.728, 9.005, 11.198], [2.879, 0.58, 5.918], [6.563, 10.306, 11.504], [2.773, 5.226, 11.194], [4.71, 0.629, 7.893], [7.489, 8.835, 5.323], [8.331, 7.519, 13.837], [4.408, 0.924, 6.303], [3.011, 6.262, 12.413], [1.541, 10.071, 12.439], [7.22, 0.104, 7.38], [4.235, 6.674, 13.44], [5.75, 8.758, 8.196], [9.016, 5.047, 7.418], [2.831, 7.26, 6.362], [0.088, 0.246, 12.193], [3.34, 0.079, 9.986], [1.318, 0.357, 6.299], [1.547, 7.996, 7.089], [1.533, 3.848, 9.771], [4.193, 5.74, 14.729], [1.705, 5.523, 9.922], [7.268, 7.373, 6.004], [4.265, 6.544, 6.686], [4.302, 8.228, 14.006], [5.257, 3.793, 6.697], [1.049, 0.831, 7.836], [6.61, 7.163, 11.616], [5.643, 7.14, 6.043], [7.098, 10.354, 5.768], [4.454, 2.306, 10.592], [4.019, 8.17, 10.245], [0.276, 7.023, 7.372], [9.405, 10.431, 11.146], [2.006, 3.733, 11.381], [0.281, 2.989, 9.221], [8.124, 0.929, 5.106], [9.423, 7.231, 10.995], [-0.076, 2.253, 18.279], [-0.14, 1.559, 23.661], [-0.139, 6.814, 23.659], [5.113, 2.712, 24.082], [1.585, 6.839, 20.211], [5.014, 3.258, 18.353], [8.614, 7.964, 24.084], [8.612, 9.399, 22.555], [-0.153, 0.708, 19.947], [8.632, 9.685, 20.426], [1.606, 7.961, 24.085], [6.86, 6.815, 23.664], [6.86, 0.31, 22.074], [3.36, 0.31, 22.072], [1.611, 4.148, 22.562], [5.111, 7.963, 24.091], [8.611, 5.521, 24.032], [5.165, 6.84, 20.301], [5.201, 4.293, 20.405], [3.406, 7.426, 18.641], [5.33, 8.232, 18.853], [1.526, 8.338, 18.782], [6.863, 0.794, 19.9], [-0.438, 7.281, 18.82], [6.864, 3.036, 22.267], [3.361, 5.561, 22.077], [-0.136, 5.552, 22.079], [8.64, 1.704, 20.011], [-0.138, 3.027, 22.27], [3.36, 6.812, 23.663], [5.108, 0.272, 24.029], [1.61, 9.397, 22.554], [5.372, 7.753, 16.712], [-0.139, 8.276, 22.261], [1.613, 5.519, 24.033], [5.112, 4.152, 22.558], [8.547, 7.815, 16.71], [3.346, 0.466, 20.021], [9.651, 9.777, 15.182], [5.11, 9.4, 22.56], [8.614, 4.15, 22.561], [6.851, 5.526, 19.887], [1.549, 9.249, 13.842], [8.641, 4.661, 20.538], [1.668, 3.236, 18.639], [3.116, 9.889, 18.254], [1.609, 2.709, 24.09], [1.727, 1.685, 20.015], [3.361, 3.035, 22.273], [8.542, 5.049, 18.167], [1.47, 4.261, 20.426], [3.417, 5.859, 19.982], [3.308, 4.423, 18.563], [8.61, 0.269, 24.028], [3.362, 8.283, 22.274], [-0.14, 0.302, 22.076], [8.023, 0.407, 11.872], [4.939, 1.643, 19.792], [6.86, 5.562, 22.08], [-0.128, 9.864, 18.467], [8.59, 8.783, 18.598], [8.611, 2.711, 24.087], [5.109, 5.521, 24.032], [5.008, 9.611, 20.354], [6.861, 1.566, 23.657], [-0.079, 5.591, 19.963], [6.86, 8.283, 22.273], [1.609, 0.267, 24.026], [3.36, 1.562, 23.658], [8.674, 3.077, 17.713], [1.654, 9.612, 20.41], [-0.021, 6.486, 14.978], [1.55, 0.388, 16.049], [5.633, 6.42, 12.639], [6.571, 8.749, 11.878], [7.399, 5.256, 15.384], [6.891, 2.441, 18.454], [5.189, 8.902, 15.374], [-0.557, 6.103, 16.863], [0.725, 5.025, 18.132], [8.017, 2.517, 15.836], [9.093, 4.517, 13.414], [9.834, 4.173, 16.157], [4.424, -0.077, 15.846], [8.519, 3.938, 14.97], [6.842, 9.899, 18.418], [3.092, 0.45, 16.816], [7.25, 7.409, 19.213], [8.325, 8.635, 15.151], [3.198, 1.981, 17.704], [5.106, 3.534, 16.398], [1.152, 8.156, 16.699], [5.823, 5.229, 18.153], [9.55, 6.246, 13.529], [0.839, 9.371, 15.45], [5.576, 5.378, 16.114]]}, "run_times": ["melt and quench of 2 cells with the learned potential PET-MAD, 64 runs (168 atoms): 2,061 to 5,232 s each on 4 vCPUs (AMD EPYC, Intel Xeon).", "r²SCAN relaxation, 128 runs (168 atoms): 105 to 713 s each on 16 vCPUs (AMD EPYC, Intel Xeon).", "HSE06 single point, 3 runs (168 atoms): 410 to 518 s each on 16 vCPUs (AMD EPYC)."]}